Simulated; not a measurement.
{"formula": "Mn4Pd15Bi", "space_group": "P4/mmm", "property": "magnetic ground state among collinear orders", "method": {"name": "r²SCAN", "program": "dft", "known_error": "On metals of V to Ni other than oxides and halides in our tests, it told rightly whether a magnet has a net moment or is an antiferromagnet in 82 of 96, made strong magnets' net moments 14% too large on average, and gave moments to 13 of 22 that have no magnetic order. Its competing phases and elements may have used any of our builds. Put on one zero, their energies agreed within 0.13 meV per atom in nine of ten, but about one magnetic run in fifty ended in another state."}, "notes": ["The moments are spins alone, and a site's is that within a sphere whose radius is about 0.4 of its atom's shortest bond.", "A label such as Mn1 counts that element's sites, in the structure's order.", "The values with spin–orbit coupling rest on a further run, with no atom moved and the spins started along c. All the others leave it out.", "Plain r²SCAN's moments in the antiferromagnetic metals that we tested were about right where the measured ones are large, but 1 to 2 μB too high where those are about 2 μB or less. Plain r²SCAN also gives moments, small or large, to many metals that have no magnetic order."], "caution": "Some of these results are doubtful; see the notes after them.", "structure": {"cell": {"a": 3.957, "c": 19.564}, "sites": [["Mn", "2g", 0, 0, 0.208], ["Mn", "2g", 0, 0, 0.4017], ["Pd", "1c", 0.5, 0.5, 0], ["Pd", "2e", 0, 0.5, 0.5], ["Pd", "2h", 0.5, 0.5, 0.2066], ["Pd", "2h", 0.5, 0.5, 0.4029], ["Pd", "4i", 0, 0.5, 0.1088], ["Pd", "4i", 0, 0.5, 0.305], ["Bi", "1a", 0, 0, 0]], "relaxed_in": "r²SCAN", "starting_structure": "a calculated one from the Alexandria database"}, "values": {"magnetic_order": "antiferromagnetic", "kind_of_order_is_decided_in_this_method": true, "net_moment_μB_per_formula_unit": 0.0, "site_moments_μB": {"Mn1": [4.2, -4.2], "Mn2": [4.17, -4.17], "Pd3": [0.18, -0.18], "Pd4": [0.18, -0.18], "Pd5": [0.1, -0.1], "Pd6": [0.21, -0.21]}, "with_spin_orbit": {"sizes_of_spin_moments_μB": {"Mn": 4.18, "Pd": {"from": 0.0, "to": 0.19}}}, "without_it_on_the_same_k_points": {"sizes_of_spin_moments_μB": {"Mn": 4.18, "Pd": {"from": 0.0, "to": 0.19}}}, "list_of_orders": [{"order": "the ground state's order (spins opposed in none of the Mn1–Mn2 pairs at 3.81 Å, all of the Mn2–Mn2 pairs at 3.84 Å, none of the Mn1–Mn1 pairs at 3.95 Å and all at 8.16 Å)", "energy_meV_per_magnetic_atom": -4.3}, {"order": "parallel spins", "energy_meV_per_magnetic_atom": 0}, {"order": "spins opposed in none of the Mn1–Mn2 pairs at 3.81 Å, all of the Mn2–Mn2 pairs at 3.84 Å, none of the Mn1–Mn1 pairs at 3.95 Å and none at 8.16 Å", "energy_meV_per_magnetic_atom": 0.1}, {"order": "spins opposed in all of the Mn1–Mn2 pairs at 3.81 Å, none of the Mn2–Mn2 pairs at 3.84 Å, none of the Mn1–Mn1 pairs at 3.95 Å and none at 8.16 Å", "energy_meV_per_magnetic_atom": 5.8}]}, "ground_state": {"method": "r²SCAN", "program": "dft", "energy_above_hull_meV_per_atom": 6}, "notes_on_the_results": {"notes": ["By their coarse meshes of k-points, the list's energies can be several meV off.", "Spins are parallel out to 3.79 Å, and opposed in all of the Mn2–Mn2 pairs at 3.85 Å and in none of the Mn1–Mn1 pairs at 3.96 Å. The spins form (001) layers 3.8 to 8.1 Å apart, two up and two down.", "This is the lowest state found from 27 collinear starts. The list's distances and energies, per Mn, are from rougher runs with fewer k-points, on the structure relaxed from parallel spins. With the two compared states relaxed and with the full k-points, this state lies 4.2 meV per Mn below parallel spins. The list leaves out further states, from +2.4 up."]}}